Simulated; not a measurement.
{"formula": "LaYS3", "space_group": "Pnma", "property": "electronic permittivity and Born charges", "method": {"name": "HSE06 perturbation theory, with the ions held, on the structure from r²SCAN+rVV10", "program": "dft", "known_error": "In our tests of HSE06 on 19 crystals without moments, the electronic permittivity was typically 2% from the measured one, and at worst 35% too low."}, "notes": ["The indices and the reflectance, at normal incidence, hold well below the gap and above the vibrations, and the polarisability is by Clausius and Mossotti's relation. A single permittivity is a mean over directions, and the single index and the reflectance follow from the mean electronic permittivity. The principal indices are listed lowest first, and the birefringence is their spread.", "Tensors have x along a and y in the plane of a and b, and a Born tensor is that of the atom at its site's listed position, with a row for each direction of the field. An element's sites are numbered in the structure's order.", "The structure's stability wasn't tested in HSE06.", "The remaining notes are on the crystal's structure and ground state.", "The gap in r²SCAN+rVV10 is typically 20 to 30% too narrow, by our tests."], "caution": "Some of these results are doubtful; see the notes after them.", "values": {"electronic_permittivity": 5.89, "refractive_index": 2.43, "principal_refractive_indices": [2.396, 2.414, 2.468], "birefringence": 0.072, "reflectance_below_the_gap": 0.173, "electronic_polarisability_Å3_per_formula_unit": 18.5, "electronic_permittivity_tensor": [[6.09, 0, 0], [0, 5.74, 0], [0, 0, 5.83]], "born_charges_e": [{"site": "La", "mean": 4.13, "tensor": [[4.54, 0, -0.01], [0, 3.66, 0], [0.23, 0, 4.19]]}, {"site": "Y", "mean": 3.91, "tensor": [[4.14, -0.18, 0.1], [-0.05, 3.83, 0.04], [0.38, 0.23, 3.77]]}, {"site": "S1", "mean": -2.71, "tensor": [[-2.33, 0, -0.79], [0, -3.05, 0], [-0.65, 0, -2.74]]}, {"site": "S2", "mean": -2.67, "tensor": [[-3.17, 0.23, 0.39], [0.26, -2.22, -0.13], [0.33, -0.15, -2.61]]}]}, "structure": {"cell": {"a": 7.423, "b": 9.981, "c": 6.764}, "sites": [["La", "4c", 0.0918, 0.25, 0.4653], ["Y", "4a", 0, 0, 0], ["S", "4c", 0.4458, 0.25, 0.6426], ["S", "8d", 0.1869, 0.5704, 0.6777]], "relaxed_in": "r²SCAN+rVV10", "starting_structure": "a guess, made by putting other elements into another crystal's structure, and relaxing or resizing it with learned potentials"}, "ground_state": {"method": "r²SCAN+rVV10", "program": "dft", "energy_above_hull_meV_per_atom": 26, "magnetic_order": "none"}, "notes_on_the_results": {"notes": ["Those differ slightly, which adds to the error of any difference between the runs, and can by itself fail a check.", "The field's k-mesh was a little too coarse. So HSE06's response is corrected by two thirds of the change that r²SCAN shows from that mesh to a converged one, since HSE06's electronic permittivity changed by about that share in our tests. Uncorrected, the mean electronic permittivity is 5.82.", "The remaining notes are on the crystal's structure and ground state.", "The crystal lies 26 meV per atom above another structure of this formula, one from the Materials Project in space group P2_1/m."]}, "run_times": {"this_property": ["HSE06 single point (20 atoms, 12 k-points): 35 s on 16 vCPUs (Intel Xeon).", "HSE06 DFPT permittivity and Born charges with their ground state (20 atoms, 12 k-points): 10 min on 32 vCPUs (Intel Xeon).", "r²SCAN DFPT permittivity and Born charges with their ground state (20 atoms, 12 k-points): 90 s on 16 vCPUs (Intel Xeon).", "r²SCAN DFPT permittivity and Born charges with their ground state (20 atoms, 36 k-points, further k-points of its own for the field's response): 91 s on 16 vCPUs (Intel Xeon).", "Together these used 6.4 vCPU-hours."]}}